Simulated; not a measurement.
{"formula": "SmPO4", "space_group": "P2_1/c", "property": "electronic permittivity and Born charges", "method": {"name": "HSE06 perturbation theory, with the ions held, on the structure from r²SCAN", "program": "our DFT code", "known_error": "In our tests of HSE06 on 19 crystals without moments, the electronic permittivity was typically 2% from the measured one, and at worst 35% too low, but no tested crystal had 4f in the core."}, "notes": ["The indices and the reflectance, at normal incidence, hold well below the gap and above the vibrations, and the polarisability is by Clausius and Mossotti's relation. A single permittivity is a mean over directions, and the single index and the reflectance follow from the mean electronic permittivity. The principal indices are listed lowest first, and the birefringence is their spread.", "Tensors have x along a and y in the plane of a and b, and a Born tensor is that of the atom at its site's listed position, with a row for each direction of the field. An element's sites are numbered in the structure's order.", "The structure's stability wasn't tested in HSE06.", "The remaining notes are on the crystal's structure and ground state.", "Sm is calculated as trivalent, with its 4f electrons held in the core, so their moment and levels are left out. Its PAW file is pslibrary's, regenerated with an added f projector that was set by agreement with VASP.", "Sm's empty 4f level may really lie below the conduction band, and narrow the gap.", "The gap in r²SCAN is usually too narrow, unless a real 4f level lies inside it."], "values": {"electronic_permittivity": 3.18, "refractive_index": 1.78, "principal_refractive_indices": [1.763, 1.763, 1.825], "birefringence": 0.063, "reflectance_below_the_gap": 0.079, "electronic_polarisability_Å3_per_formula_unit": 7.16, "electronic_permittivity_tensor": [[3.33, 0, -0.01], [0, 3.11, 0], [-0.01, 0, 3.11]], "born_charges_e": [{"site": "Sm", "mean": 4.05, "tensor": [[4.12, 0.16, -0.07], [0.05, 4.03, -0.08], [-0.08, -0.16, 4.0]]}, {"site": "P", "mean": 3.59, "tensor": [[4.08, 0.03, 0], [-0.01, 3.39, 0.06], [0.05, 0.02, 3.29]]}, {"site": "O1", "mean": -1.93, "tensor": [[-1.77, -0.42, -0.13], [-0.46, -2.25, -0.14], [-0.12, -0.08, -1.77]]}, {"site": "O2", "mean": -1.92, "tensor": [[-2.23, -0.41, 0.14], [-0.43, -2.39, 0.21], [0.1, 0.28, -1.13]]}, {"site": "O3", "mean": -1.91, "tensor": [[-2.14, 0.23, 0.33], [0.23, -1.52, -0.53], [0.36, -0.43, -2.09]]}, {"site": "O4", "mean": -1.88, "tensor": [[-2.07, 0.06, -0.26], [0.08, -1.25, 0.51], [-0.31, 0.46, -2.3]]}]}, "structure": {"cell": {"a": 6.35, "b": 6.899, "c": 8.049, "beta": 126.07}, "sites": [["Sm", "4e", 0.1846, 0.1559, 0.2824], ["P", "4e", 0.3104, 0.6615, 0.1975], ["O", "4e", 0.1183, 0.6656, 0.6174], ["O", "4e", 0.1878, 0.5034, 0.2501], ["O", "4e", 0.3396, 0.6025, 0.0277], ["O", "4e", 0.4097, 0.2109, 0.1223]], "relaxed_in": "r²SCAN", "starting_structure": "a measured one from the Crystallography Open Database"}, "ground_state": {"method": "r²SCAN", "program": "our DFT code", "energy_above_hull_meV_per_atom": 0, "magnetic_order_without_4f_moments": "none"}, "run_times": {"this_property": ["Our DFT code, HSE06 single point (24 atoms, 12 k-points): 65 s on 16 vCPUs (Intel Xeon).", "Our DFT code, HSE06 DFPT permittivity and Born charges with their ground state (24 atoms, 12 k-points): 3.5 min on 16 vCPUs (AMD EPYC).", "Together these used 74 vCPU-minutes."]}}